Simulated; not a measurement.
{"series": "C in place of Si at the grain boundaries of CoSi (B20)", "what_changes": "the boundary", "about": "These values are gathered from the members' own records, and the series may have further members that aren't given here. A pair of members is compared in the methods that have both. The methods disagree on it if two put it in opposite orders, each by more than any stated margin, and it's otherwise too close to tell if one is within that margin. Signs are counted likewise. A percentage is null where the mean size is within the margin. Agreement between methods doesn't show that they're right.", "quantities": [{"quantity": "segregation energy, in eV: the guest's lowest form at the boundary less its lowest in the bulk, so negative where it's bound", "methods_and_checks": ["A guest is kept to its named sort of site, in the bulk too, though it may prefer another. In our tests on 6 cases in conducting compounds, twice the area moved the lowest segregation energy by 0.03 eV on average (3% of the mean size, and at most 0.05 eV), and the change in the work of separation by 0.02 eV on average (2% of the mean size, and at most 0.03 eV). Harder searches on other potentials found a form over 0.05 eV lower, in the bulk or at the boundary, in 1 of 20 random cases, and on the faces in 1 of 20. The wider cells were of NiAl, RuAl and TiN, the searches were in those, ZrN and TaN, and neither had a silicide or an antisite. Too few measurements could be compared to pass or fail our segregation energies in conducting compounds. Against the only one, a loosely measured free energy in NiAl, r²SCAN bound the guest too strongly, by 438% of the measured size."], "members": [{"member": "(110) twin boundary"}, {"member": "Σ5 (210) twin boundary"}, {"member": "Σ3 (112) twin boundary"}, {"member": "Σ3 (111) twin boundary"}]}, {"quantity": "change in the ideal work of separation, in eV for each guest, when the boundary is parted into two free faces, with the guest in its lowest form on or just under either face", "methods_and_checks": ["A guest is kept to its named sort of site, in the bulk too, though it may prefer another. In our tests on 6 cases in conducting compounds, twice the area moved the lowest segregation energy by 0.03 eV on average (3% of the mean size, and at most 0.05 eV), and the change in the work of separation by 0.02 eV on average (2% of the mean size, and at most 0.03 eV). Harder searches on other potentials found a form over 0.05 eV lower, in the bulk or at the boundary, in 1 of 20 random cases, and on the faces in 1 of 20. The wider cells were of NiAl, RuAl and TiN, the searches were in those, ZrN and TaN, and neither had a silicide or an antisite. Too few measurements could be compared to pass or fail our changes to cohesion in conducting compounds. r²SCAN had the right sign for 0 of 2 guests that mechanical tests find to strengthen NiAl's boundaries, or for 2 of 2 with the guest left where the cut finds it. No other compound was checked."], "members": [{"member": "(110) twin boundary"}, {"member": "Σ5 (210) twin boundary"}, {"member": "Σ3 (112) twin boundary"}, {"member": "Σ3 (111) twin boundary"}]}]}